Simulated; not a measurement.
{"formula": "TeSeO4", "space_group": "Cc", "property": "Bader charges", "method": {"name": "r²SCAN, with Bader's analysis of the density", "program": "our DFT code", "known_error": "In our tests on over 100 crystals, our DFT code's and VASP's mean charges of an element differed by 0.01 e in the median, and by about 0.3 e at most, in perchlorates, where our DFT code's match a calculation with all the electrons."}, "notes": ["Sites are numbered by element in the order of the structure's list, and are given only where an element's atoms differ by 0.05 e or more.", "A Bader charge is not an oxidation state: in a salt it's usually smaller, and in an alloy it also counts how the atoms share the space.", "Our own script averages the atoms' charges, and gives any maximum of the density on a bond between two like atoms of a non-metal or metalloid to those atoms.", "The values leave out spin–orbit coupling.", "The remaining notes are on the crystal's structure and ground state.", "The gap in r²SCAN is typically 20 to 30% too narrow, by our tests.", "With spin–orbit coupling a gap in r²SCAN is usually too narrow, so it needn't be nearer the real one than the gap without."], "values": {"mean_charges_e": {"Te": 2.53, "Se": 2.1, "O": -1.16}, "charges_of_unlike_sites_e": {"O1": -1.15, "O2": -1.15, "O3": -1.21, "O4": -1.12}, "mean_basin_volumes_Å3": {"Te": 16.4, "Se": 16.1, "O": 15.5}}, "structure": {"cell": {"a": 8.078, "b": 12.558, "c": 4.461, "beta": 123.4}, "sites": [["Te", "4a", 0, 0.1107, 0], ["Se", "4a", 0.0015, 0.3777, 0.2584], ["O", "4a", 0.1882, 0.3902, 0.1808], ["O", "4a", 0.3147, 0.1068, 0.3124], ["O", "4a", 0.4979, 0.4528, 0.885], ["O", "4a", 0.4988, 0.2544, 0.8238]], "relaxed_in": "r²SCAN", "starting_structure": "a measured one from the Crystallography Open Database"}, "ground_state": {"method": "r²SCAN", "program": "our DFT code", "energy_above_hull_meV_per_atom": 0, "magnetic_order": "none"}, "notes_on_the_results": {"notes": ["The remaining notes are on the crystal's structure and ground state.", "The crystal's structure is within 0.1 Å of space group Ima2.", "The crystal's relaxation began in space group P1 with 12 atoms in the primitive cell, and ended within 0.03 Å of the higher symmetry of space group Cc."]}, "run_times": {"this_property": ["Our DFT code, r²SCAN single point with Bader charges (12 atoms, 210 k-points): 10 s on 16 vCPUs (AMD EPYC)."]}}